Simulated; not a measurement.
{"material": "amorphous Ta₀.₆Ti₀.₄O₂.₃ on 4H-SiC", "family": "amorphous insulators on GaN and silicon carbide", "design": {"channel": "4H-SiC", "host": "Ta", "guest": "Ti", "share": 0.4, "nitrogen": 0}, "what": "one periodic stack of amorphous Ta₀.₆Ti₀.₄O₂.₃ and 4H-SiC(0001), with two interfaces", "formula": "Ta18Ti12C120H24O81Si120", "method": "Quenched from the melt with the learned potential PET-MAD, and partly relaxed in r²SCAN with the channel's inner planes held. The barriers use this stack's line-up, HSE06 edges for the channel, and dielectric-dependent PBE0 edges for the vibrating glass. The channel is two mirrored halves, whose backs are capped with hydrogen and face each other across a gap.", "check_against_measurements": {"summary": "Barriers for holes were compared with 18 photoemission values from three groups, mostly of simple oxides on GaN. A change of insulator within one group's values was 0.63 eV off, against 1.03 eV for predicting no change, but among the metal oxides alone it was hardly better than predicting no change. Barriers for electrons failed the same check (1.6 eV off, no better than no change), and oxynitrides, the interface's own dipole and the other properties are unchecked.", "properties": {"barrier for holes": {"bar": "missed, with an error in a change of 0.63 eV, where 0.5 was allowed and predicting no change gives 1.03", "least_change_taken_as_resolved": "0.65 eV"}}, "failed": {"barrier for electrons": "an error in a change of 1.63 eV, against a bar of 0.50 and 1.60 for predicting no change"}}, "caveats": ["The hybrid's gaps of these glasses can miss those of real films by about 2 eV either way. Silica's is 9.9 eV against a measured 8.9 (Afanas'ev and Stesmans, 2000), and MgO's barriers on GaN are 2.3 eV for holes and 0.1 for electrons, against a measured 1.2 and 2.8 (Supardan and colleagues, 2019)."], "caution": "Some of these results are doubtful; see the notes after them.", "quench_ps": 13.8, "barriers_ev": {"electrons": -0.068, "holes": 2.233}, "r2scan_gap_at_one_k_point_ev": 2.136, "largest_force_left_ev_angstrom": 0.091, "structure_from_learned_potential": {"lattice_angstrom": [[9.228, 5.328, 0.0], [-9.228, 5.328, 0.0], [0.0, 0.0, 45.485]], "sites_fractional": [["Si", 0.0039, 0.5001, 0.6019], ["Si", 0.1654, 0.8283, 0.6034], ["Si", 0.006, 0.0013, 0.602], ["Si", 0.1646, 0.3309, 0.6023], ["Si", 0.3353, 0.6695, 0.6029], ["Si", 0.3348, 0.1692, 0.602], ["Si", 0.5032, 0.5003, 0.6019], ["Si", 0.667, 0.8316, 0.6026], ["Si", 0.5027, 0.9997, 0.6024], ["Si", 0.6651, 0.3319, 0.6016], ["Si", 0.8331, 0.6702, 0.6029], ["Si", 0.8327, 0.1684, 0.6021], ["C", 0.1686, 0.6661, 0.588], ["C", 0.3336, 0.9994, 0.59], ["C", 0.1692, 0.1682, 0.5877], ["C", 0.3338, 0.5, 0.5899], ["C", 0.5021, 0.8338, 0.5885], ["C", 0.5006, 0.3336, 0.5878], ["C", 0.6669, 0.6672, 0.5879], ["C", 0.8353, 0.0004, 0.5899], ["C", 0.6665, 0.1665, 0.5879], ["C", 0.8345, 0.5013, 0.5899], ["C", 0.0014, 0.8329, 0.5887], ["C", 0.9999, 0.3323, 0.588], ["Si", 0.167, 0.6666, 0.5471], ["Si", 0.3331, 0.9997, 0.5477], ["Si", 0.1672, 0.1671, 0.5468], ["Si", 0.3332, 0.5, 0.5477], ["Si", 0.5002, 0.8333, 0.5472], ["Si", 0.4999, 0.3333, 0.5468], ["Si", 0.6666, 0.6668, 0.547], ["Si", 0.8336, 1.0, 0.5476], ["Si", 0.6665, 0.1665, 0.5469], ["Si", 0.8336, 0.5005, 0.5476], ["Si", 0.0003, 0.8331, 0.5474], ["Si", 1.0, 0.3331, 0.547], ["C", 0.1667, 0.5, 0.5334], ["C", 0.3333, 0.8333, 0.5334], ["C", 0.1667, 1.0, 0.5334], ["C", 0.3333, 0.3333, 0.5334], ["C", 0.5, 0.6667, 0.5334], ["C", 0.5, 0.1667, 0.5334], ["C", 0.6667, 0.5, 0.5334], ["C", 0.8333, 0.8333, 0.5334], ["C", 0.6667, 1.0, 0.5334], ["C", 0.8333, 0.3333, 0.5334], ["C", 0.0, 0.6667, 0.5334], ["C", 0.0, 0.1667, 0.5334], ["Si", 0.1667, 0.5, 0.4918], ["Si", 0.3333, 0.8333, 0.4918], ["Si", 0.1667, 1.0, 0.4918], ["Si", 0.3333, 0.3333, 0.4918], ["Si", 0.5, 0.6667, 0.4918], ["Si", 0.5, 0.1667, 0.4918], ["Si", 0.6667, 0.5, 0.4918], ["Si", 0.8333, 0.8333, 0.4918], ["Si", 0.6667, 1.0, 0.4918], ["Si", 0.8333, 0.3333, 0.4918], ["Si", 0.0, 0.6667, 0.4918], ["Si", 0.0, 0.1667, 0.4918], ["C", 0.1667, 0.6667, 0.4779], ["C", 0.3333, 0.0, 0.4779], ["C", 0.1667, 0.1667, 0.4779], ["C", 0.3333, 0.5, 0.4779], ["C", 0.5, 0.8333, 0.4779], ["C", 0.5, 0.3333, 0.4779], ["C", 0.6667, 0.6667, 0.4779], ["C", 0.8333, 0.0, 0.4779], ["C", 0.6667, 0.1667, 0.4779], ["C", 0.8333, 0.5, 0.4779], ["C", 0.0, 0.8333, 0.4779], ["C", 0.0, 0.3333, 0.4779], ["Si", 0.1667, 0.6667, 0.4364], ["Si", 0.3333, 0.0, 0.4364], ["Si", 0.1667, 0.1667, 0.4364], ["Si", 0.3333, 0.5, 0.4364], ["Si", 0.5, 0.8333, 0.4364], ["Si", 0.5, 0.3333, 0.4364], ["Si", 0.6667, 0.6667, 0.4364], ["Si", 0.8333, 0.0, 0.4364], ["Si", 0.6667, 0.1667, 0.4364], ["Si", 0.8333, 0.5, 0.4364], ["Si", 0.0, 0.8333, 0.4364], ["Si", 0.0, 0.3333, 0.4364], ["C", 1.0, 0.5, 0.4227], ["C", 0.1667, 0.8333, 0.4227], ["C", 0.0, 0.0, 0.4227], ["C", 0.1667, 0.3333, 0.4227], ["C", 0.3333, 0.6667, 0.4227], ["C", 0.3333, 0.1667, 0.4227], ["C", 0.5, 0.5, 0.4227], ["C", 0.6667, 0.8333, 0.4227], ["C", 0.5, 1.0, 0.4227], ["C", 0.6667, 0.3333, 0.4227], ["C", 0.8333, 0.6667, 0.4227], ["C", 0.8333, 0.1667, 0.4227], ["Si", 1.0, 0.5, 0.3811], ["Si", 0.1667, 0.8333, 0.3811], ["Si", 0.0, 0.0, 0.3811], ["Si", 0.1667, 0.3333, 0.3811], ["Si", 0.3333, 0.6667, 0.3811], ["Si", 0.3333, 0.1667, 0.3811], ["Si", 0.5, 0.5, 0.3811], ["Si", 0.6667, 0.8333, 0.3811], ["Si", 0.5, 1.0, 0.3811], ["Si", 0.6667, 0.3333, 0.3811], ["Si", 0.8333, 0.6667, 0.3811], ["Si", 0.8333, 0.1667, 0.3811], ["C", 0.1667, 0.6667, 0.3672], ["C", 0.3333, 0.0, 0.3672], ["C", 0.1667, 0.1667, 0.3672], ["C", 0.3333, 0.5, 0.3672], ["C", 0.5, 0.8333, 0.3672], ["C", 0.5, 0.3333, 0.3672], ["C", 0.6667, 0.6667, 0.3672], ["C", 0.8333, 0.0, 0.3672], ["C", 0.6667, 0.1667, 0.3672], ["C", 0.8333, 0.5, 0.3672], ["C", 0.0, 0.8333, 0.3672], ["C", 0.0, 0.3333, 0.3672], ["H", 0.1667, 0.6667, 0.3437], ["H", 0.3333, 0.0, 0.3437], ["H", 0.1667, 0.1667, 0.3437], ["H", 0.3333, 0.5, 0.3437], ["H", 0.5, 0.8333, 0.3437], ["H", 0.5, 0.3333, 0.3437], ["H", 0.6667, 0.6667, 0.3437], ["H", 0.8333, 0.0, 0.3437], ["H", 0.6667, 0.1667, 0.3437], ["H", 0.8333, 0.5, 0.3437], ["H", 0.0, 0.8333, 0.3437], ["H", 0.0, 0.3333, 0.3437], ["Si", 0.9959, 0.5008, 0.9988], ["Si", 0.1685, 0.8386, 0.9994], ["Si", 0.9993, 0.0013, 0.0006], ["Si", 0.1684, 0.3336, 0.0022], ["Si", 0.332, 0.6684, 0.0006], ["Si", 0.3286, 0.1677, 0.9995], ["Si", 0.4995, 0.5044, 0.9994], ["Si", 0.6629, 0.8366, 0.9999], ["Si", 0.497, 0.0043, 0.9996], ["Si", 0.668, 0.3389, 0.9994], ["Si", 0.8331, 0.6717, 0.0006], ["Si", 0.8381, 0.1727, 0.9992], ["C", 0.1639, 0.6678, 0.0125], ["C", 0.3326, 0.0042, 0.0143], ["C", 0.1645, 0.1656, 0.0151], ["C", 0.3341, 0.5027, 0.0145], ["C", 0.4978, 0.8373, 0.0139], ["C", 0.4986, 0.3357, 0.0123], ["C", 0.6661, 0.6704, 0.0137], ["C", 0.8319, 0.0022, 0.013], ["C", 0.668, 0.1707, 0.0124], ["C", 0.8329, 0.504, 0.0139], ["C", 0.0001, 0.8353, 0.0138], ["C", 0.0018, 0.3384, 0.0139], ["Si", 0.1659, 0.6667, 0.0548], ["Si", 0.3331, 0.0007, 0.0553], ["Si", 0.1664, 0.1659, 0.0559], ["Si", 0.3338, 0.5007, 0.0556], ["Si", 0.4996, 0.8342, 0.0553], ["Si", 0.4997, 0.3336, 0.0547], ["Si", 0.6664, 0.6672, 0.0553], ["Si", 0.8329, 0.0004, 0.055], ["Si", 0.6669, 0.1674, 0.0547], ["Si", 0.8334, 0.5007, 0.0553], ["Si", 0.0002, 0.8337, 0.0553], ["Si", 0.0002, 0.3345, 0.0553], ["C", 0.1667, 0.5, 0.0691], ["C", 0.3333, 0.8333, 0.0691], ["C", 0.1667, 1.0, 0.0691], ["C", 0.3333, 0.3333, 0.0691], ["C", 0.5, 0.6667, 0.0691], ["C", 0.5, 0.1667, 0.0691], ["C", 0.6667, 0.5, 0.0691], ["C", 0.8333, 0.8333, 0.0691], ["C", 0.6667, 1.0, 0.0691], ["C", 0.8333, 0.3333, 0.0691], ["C", 0.0, 0.6667, 0.0691], ["C", 0.0, 0.1667, 0.0691], ["Si", 0.1667, 0.5, 0.1107], ["Si", 0.3333, 0.8333, 0.1107], ["Si", 0.1667, 1.0, 0.1107], ["Si", 0.3333, 0.3333, 0.1107], ["Si", 0.5, 0.6667, 0.1107], ["Si", 0.5, 0.1667, 0.1107], ["Si", 0.6667, 0.5, 0.1107], ["Si", 0.8333, 0.8333, 0.1107], ["Si", 0.6667, 1.0, 0.1107], ["Si", 0.8333, 0.3333, 0.1107], ["Si", 0.0, 0.6667, 0.1107], ["Si", 0.0, 0.1667, 0.1107], ["C", 0.1667, 0.6667, 0.1246], ["C", 0.3333, 0.0, 0.1246], ["C", 0.1667, 0.1667, 0.1246], ["C", 0.3333, 0.5, 0.1246], ["C", 0.5, 0.8333, 0.1246], ["C", 0.5, 0.3333, 0.1246], ["C", 0.6667, 0.6667, 0.1246], ["C", 0.8333, 0.0, 0.1246], ["C", 0.6667, 0.1667, 0.1246], ["C", 0.8333, 0.5, 0.1246], ["C", 0.0, 0.8333, 0.1246], ["C", 0.0, 0.3333, 0.1246], ["Si", 0.1667, 0.6667, 0.1661], ["Si", 0.3333, 0.0, 0.1661], ["Si", 0.1667, 0.1667, 0.1661], ["Si", 0.3333, 0.5, 0.1661], ["Si", 0.5, 0.8333, 0.1661], ["Si", 0.5, 0.3333, 0.1661], ["Si", 0.6667, 0.6667, 0.1661], ["Si", 0.8333, 0.0, 0.1661], ["Si", 0.6667, 0.1667, 0.1661], ["Si", 0.8333, 0.5, 0.1661], ["Si", 0.0, 0.8333, 0.1661], ["Si", 0.0, 0.3333, 0.1661], ["C", 1.0, 0.5, 0.1798], ["C", 0.1667, 0.8333, 0.1798], ["C", 0.0, 0.0, 0.1798], ["C", 0.1667, 0.3333, 0.1798], ["C", 0.3333, 0.6667, 0.1798], ["C", 0.3333, 0.1667, 0.1798], ["C", 0.5, 0.5, 0.1798], ["C", 0.6667, 0.8333, 0.1798], ["C", 0.5, 1.0, 0.1798], ["C", 0.6667, 0.3333, 0.1798], ["C", 0.8333, 0.6667, 0.1798], ["C", 0.8333, 0.1667, 0.1798], ["Si", 1.0, 0.5, 0.2214], ["Si", 0.1667, 0.8333, 0.2214], ["Si", 0.0, 0.0, 0.2214], ["Si", 0.1667, 0.3333, 0.2214], ["Si", 0.3333, 0.6667, 0.2214], ["Si", 0.3333, 0.1667, 0.2214], ["Si", 0.5, 0.5, 0.2214], ["Si", 0.6667, 0.8333, 0.2214], ["Si", 0.5, 1.0, 0.2214], ["Si", 0.6667, 0.3333, 0.2214], ["Si", 0.8333, 0.6667, 0.2214], ["Si", 0.8333, 0.1667, 0.2214], ["C", 0.1667, 0.6667, 0.2353], ["C", 0.3333, 0.0, 0.2353], ["C", 0.1667, 0.1667, 0.2353], ["C", 0.3333, 0.5, 0.2353], ["C", 0.5, 0.8333, 0.2353], ["C", 0.5, 0.3333, 0.2353], ["C", 0.6667, 0.6667, 0.2353], ["C", 0.8333, 0.0, 0.2353], ["C", 0.6667, 0.1667, 0.2353], ["C", 0.8333, 0.5, 0.2353], ["C", 0.0, 0.8333, 0.2353], ["C", 0.0, 0.3333, 0.2353], ["H", 0.1667, 0.6667, 0.2588], ["H", 0.3333, 0.0, 0.2588], ["H", 0.1667, 0.1667, 0.2588], ["H", 0.3333, 0.5, 0.2588], ["H", 0.5, 0.8333, 0.2588], ["H", 0.5, 0.3333, 0.2588], ["H", 0.6667, 0.6667, 0.2588], ["H", 0.8333, 0.0, 0.2588], ["H", 0.6667, 0.1667, 0.2588], ["H", 0.8333, 0.5, 0.2588], ["H", 0.0, 0.8333, 0.2588], ["H", 0.0, 0.3333, 0.2588], ["O", 0.1656, 0.01, 0.9205], ["Ta", 0.4012, 0.0935, 0.835], ["O", 0.7332, 0.7259, 0.8448], ["O", 0.5944, 0.9286, 0.8858], ["O", 0.6424, 0.8261, 0.964], ["O", 0.3951, 0.9326, 0.8507], ["O", 0.864, 0.5254, 0.8501], ["O", 0.8358, 0.3215, 0.6845], ["O", 0.0018, 0.001, 0.9644], ["O", 0.7937, 0.9029, 0.7436], ["O", 0.1433, 0.4955, 0.6843], ["Ta", 0.918, 0.8126, 0.8306], ["O", 0.9403, 0.7145, 0.8001], ["Ti", 0.0539, 0.3704, 0.7601], ["O", 0.8715, 0.0605, 0.8573], ["O", 0.9133, 0.4658, 0.9086], ["Ta", 0.806, 0.5194, 0.9368], ["O", 0.0971, 0.3343, 0.9185], ["O", 0.2546, 0.0127, 0.8053], ["O", 0.1584, 0.8048, 0.6386], ["O", 0.312, 0.1611, 0.9632], ["O", 0.6861, 0.3173, 0.7326], ["Ti", 0.2226, 0.9886, 0.7654], ["O", 0.7606, 0.4368, 0.7886], ["O", 0.0106, 0.1767, 0.6843], ["O", 0.672, 0.5175, 0.6864], ["O", 0.6313, 0.9937, 0.6872], ["Ta", 0.9653, 0.0346, 0.722], ["O", 0.528, 0.1995, 0.6843], ["O", 0.3429, 0.6654, 0.9647], ["Ta", 0.5109, 0.3537, 0.6672], ["O", 0.4799, 0.01, 0.964], ["O", 0.0591, 0.5119, 0.7876], ["O", 0.9903, 0.0733, 0.9125], ["O", 0.6847, 0.3661, 0.9634], ["O", 0.0347, 0.0148, 0.6373], ["O", 0.8463, 0.8656, 0.6912], ["O", 0.5893, 0.2607, 0.8571], ["O", 0.7798, 0.8404, 0.9128], ["O", 0.336, 0.1878, 0.6383], ["Ta", 0.1717, 0.2036, 0.934], ["O", 0.8218, 0.6865, 0.6382], ["O", 0.149, 0.7928, 0.7586], ["O", 0.1264, 0.0299, 0.6972], ["O", 0.1791, 0.3188, 0.9671], ["Ta", 0.8772, 0.1172, 0.8164], ["O", 0.3235, 0.7937, 0.6872], ["O", 0.3414, 0.6863, 0.6386], ["O", 0.9488, 0.711, 0.914], ["O", 0.9899, 0.6326, 0.6872], ["Ta", 0.1612, 0.1525, 0.6663], ["Ti", 0.657, 0.8457, 0.7708], ["O", 0.0857, 0.0286, 0.7521], ["Ti", 0.8506, 0.4959, 0.7111], ["Ta", 0.0004, 0.632, 0.879], ["O", 0.6557, 0.4655, 0.9102], ["Ta", 0.4271, 0.5418, 0.7686], ["O", 0.8028, 0.1831, 0.909], ["O", 0.0399, 0.8158, 0.861], ["O", 0.519, 0.4428, 0.7539], ["O", 0.5049, 0.4671, 0.86], ["Ti", 0.4918, 0.6713, 0.9445], ["O", 0.9765, 0.4726, 0.7371], ["O", 0.445, 0.7006, 0.8462], ["Ta", 0.3349, 0.9973, 0.9361], ["O", 0.1466, 0.3134, 0.6383], ["O", 0.9648, 0.1978, 0.7375], ["O", 0.6443, 0.3146, 0.6374], ["O", 0.8492, 0.6153, 0.7391], ["O", 0.8625, 0.1915, 0.964], ["O", 0.8228, 0.2559, 0.8295], ["O", 0.5217, 0.0013, 0.6384], ["O", 0.8352, 0.677, 0.9637], ["O", 0.4642, 0.1599, 0.9124], ["Ta", 0.7915, 0.0151, 0.8948], ["O", 0.3216, 0.167, 0.8608], ["O", 0.5194, 0.4954, 0.6377], ["O", 0.9719, 0.4902, 0.9623], ["O", 0.6253, 0.6885, 0.7923], ["O", 0.9504, 0.98, 0.8117], ["Ti", 0.1528, 0.672, 0.6671], ["O", 0.4311, 0.666, 0.9067], ["Ta", 0.58, 0.3085, 0.7638], ["Ti", 0.4803, 0.8148, 0.6691], ["O", 0.3318, 0.316, 0.9107], ["O", 0.7076, 0.0058, 0.7947], ["O", 0.3211, 0.8567, 0.9102], ["O", 0.3383, 0.3155, 0.6847], ["O", 0.8252, 0.1834, 0.6379], ["Ti", 0.5311, 0.6054, 0.8342], ["O", 0.2426, 0.4445, 0.7512], ["O", 0.4773, 0.7331, 0.755], ["O", 0.1757, 0.6463, 0.8718], ["O", 0.0224, 0.4972, 0.6376], ["O", 0.5378, 0.6949, 0.6858], ["Ti", 0.9432, 0.3249, 0.9332], ["O", 0.4021, 0.1331, 0.7541], ["O", 0.1803, 0.8544, 0.9639], ["O", 0.5493, 0.211, 0.8043], ["O", 0.6597, 0.8194, 0.6388], ["Ta", 0.7135, 0.7151, 0.6698], ["Ti", 0.9566, 0.8882, 0.9293], ["Ta", 0.395, 0.7814, 0.8793], ["O", 0.0241, 0.2519, 0.7935], ["Ta", 0.982, 0.6154, 0.7689], ["O", 0.3818, 0.4795, 0.8067], ["Ti", 0.7352, 0.3565, 0.8277], ["Ta", 0.4835, 0.3164, 0.8873], ["O", 0.5004, 0.5223, 0.9633], ["Ti", 0.0135, 0.3491, 0.666], ["Ta", 0.6661, 0.1574, 0.6673]]}, "structure_after_r2scan": {"lattice_angstrom": [[9.228, 5.328, 0.0], [-9.228, 5.328, 0.0], [0.0, 0.0, 45.485]], "sites_fractional": [["Si", 0.0034, 0.4989, 0.6021], ["Si", 0.1642, 0.8268, 0.6036], ["Si", 0.0054, 0.9999, 0.6019], ["Si", 0.1645, 0.3297, 0.6021], ["Si", 0.3344, 0.6683, 0.6029], ["Si", 0.3345, 0.168, 0.6017], ["Si", 0.5032, 0.4996, 0.6019], ["Si", 0.6664, 0.8306, 0.6024], ["Si", 0.5023, 0.9987, 0.6023], ["Si", 0.6647, 0.3307, 0.6017], ["Si", 0.8327, 0.6689, 0.6027], ["Si", 0.8324, 0.1674, 0.6021], ["C", 0.1678, 0.665, 0.5881], ["C", 0.3329, 0.998, 0.5903], ["C", 0.1688, 0.1671, 0.5877], ["C", 0.3337, 0.4992, 0.5901], ["C", 0.5014, 0.8328, 0.5886], ["C", 0.5005, 0.3328, 0.5878], ["C", 0.6667, 0.6663, 0.5879], ["C", 0.8349, 0.9996, 0.59], ["C", 0.6662, 0.1657, 0.588], ["C", 0.8342, 0.5001, 0.5901], ["C", 0.001, 0.8318, 0.5887], ["C", 0.9997, 0.3316, 0.5882], ["Si", 0.1669, 0.6664, 0.5471], ["Si", 0.3329, 0.9993, 0.5478], ["Si", 0.1671, 0.1669, 0.5468], ["Si", 0.3332, 0.4999, 0.5477], ["Si", 0.5001, 0.8331, 0.5472], ["Si", 0.4999, 0.3332, 0.5468], ["Si", 0.6666, 0.6667, 0.5469], ["Si", 0.8335, 0.9998, 0.5476], ["Si", 0.6664, 0.1663, 0.5469], ["Si", 0.8336, 0.5002, 0.5477], ["Si", 0.0002, 0.8328, 0.5473], ["Si", 0.9999, 0.333, 0.547], ["C", 0.1667, 0.5, 0.5334], ["C", 0.3333, 0.8333, 0.5334], ["C", 0.1667, 1.0, 0.5334], ["C", 0.3333, 0.3333, 0.5334], ["C", 0.5, 0.6667, 0.5334], ["C", 0.5, 0.1667, 0.5334], ["C", 0.6667, 0.5, 0.5334], ["C", 0.8333, 0.8333, 0.5334], ["C", 0.6667, 1.0, 0.5334], ["C", 0.8333, 0.3333, 0.5334], ["C", 0.0, 0.6667, 0.5334], ["C", 0.0, 0.1667, 0.5334], ["Si", 0.1667, 0.5, 0.4918], ["Si", 0.3333, 0.8333, 0.4918], ["Si", 0.1667, 1.0, 0.4918], ["Si", 0.3333, 0.3333, 0.4918], ["Si", 0.5, 0.6667, 0.4918], ["Si", 0.5, 0.1667, 0.4918], ["Si", 0.6667, 0.5, 0.4918], ["Si", 0.8333, 0.8333, 0.4918], ["Si", 0.6667, 1.0, 0.4918], ["Si", 0.8333, 0.3333, 0.4918], ["Si", 0.0, 0.6667, 0.4918], ["Si", 0.0, 0.1667, 0.4918], ["C", 0.1667, 0.6667, 0.4779], ["C", 0.3333, 0.0, 0.4779], ["C", 0.1667, 0.1667, 0.4779], ["C", 0.3333, 0.5, 0.4779], ["C", 0.5, 0.8333, 0.4779], ["C", 0.5, 0.3333, 0.4779], ["C", 0.6667, 0.6667, 0.4779], ["C", 0.8333, 0.0, 0.4779], ["C", 0.6667, 0.1667, 0.4779], ["C", 0.8333, 0.5, 0.4779], ["C", 0.0, 0.8333, 0.4779], ["C", 0.0, 0.3333, 0.4779], ["Si", 0.1667, 0.6667, 0.4364], ["Si", 0.3333, 0.0, 0.4364], ["Si", 0.1667, 0.1667, 0.4364], ["Si", 0.3333, 0.5, 0.4364], ["Si", 0.5, 0.8333, 0.4364], ["Si", 0.5, 0.3333, 0.4364], ["Si", 0.6667, 0.6667, 0.4364], ["Si", 0.8333, 0.0, 0.4364], ["Si", 0.6667, 0.1667, 0.4364], ["Si", 0.8333, 0.5, 0.4364], ["Si", 0.0, 0.8333, 0.4364], ["Si", 0.0, 0.3333, 0.4364], ["C", 1.0, 0.5, 0.4227], ["C", 0.1667, 0.8333, 0.4227], ["C", 0.0, 0.0, 0.4227], ["C", 0.1667, 0.3333, 0.4227], ["C", 0.3333, 0.6667, 0.4227], ["C", 0.3333, 0.1667, 0.4227], ["C", 0.5, 0.5, 0.4227], ["C", 0.6667, 0.8333, 0.4227], ["C", 0.5, 1.0, 0.4227], ["C", 0.6667, 0.3333, 0.4227], ["C", 0.8333, 0.6667, 0.4227], ["C", 0.8333, 0.1667, 0.4227], ["Si", 1.0, 0.5, 0.3811], ["Si", 0.1667, 0.8333, 0.3811], ["Si", 0.0, 0.0, 0.3811], ["Si", 0.1667, 0.3333, 0.3811], ["Si", 0.3333, 0.6667, 0.3811], ["Si", 0.3333, 0.1667, 0.3811], ["Si", 0.5, 0.5, 0.3811], ["Si", 0.6667, 0.8333, 0.3811], ["Si", 0.5, 1.0, 0.3811], ["Si", 0.6667, 0.3333, 0.3811], ["Si", 0.8333, 0.6667, 0.3811], ["Si", 0.8333, 0.1667, 0.3811], ["C", 0.1667, 0.6667, 0.3672], ["C", 0.3333, 0.0, 0.3672], ["C", 0.1667, 0.1667, 0.3672], ["C", 0.3333, 0.5, 0.3672], ["C", 0.5, 0.8333, 0.3672], ["C", 0.5, 0.3333, 0.3672], ["C", 0.6667, 0.6667, 0.3672], ["C", 0.8333, 0.0, 0.3672], ["C", 0.6667, 0.1667, 0.3672], ["C", 0.8333, 0.5, 0.3672], ["C", 0.0, 0.8333, 0.3672], ["C", 0.0, 0.3333, 0.3672], ["H", 0.1667, 0.6667, 0.3437], ["H", 0.3333, 0.0, 0.3437], ["H", 0.1667, 0.1667, 0.3437], ["H", 0.3333, 0.5, 0.3437], ["H", 0.5, 0.8333, 0.3437], ["H", 0.5, 0.3333, 0.3437], ["H", 0.6667, 0.6667, 0.3437], ["H", 0.8333, 0.0, 0.3437], ["H", 0.6667, 0.1667, 0.3437], ["H", 0.8333, 0.5, 0.3437], ["H", 0.0, 0.8333, 0.3437], ["H", 0.0, 0.3333, 0.3437], ["Si", 0.9946, 0.497, 0.9987], ["Si", 0.1684, 0.8351, 0.9997], ["Si", 0.9998, 0.9992, 0.0007], ["Si", 0.1686, 0.3308, 0.002], ["Si", 0.3316, 0.6655, 0.0009], ["Si", 0.3287, 0.1645, 1.0], ["Si", 0.4988, 0.5013, 0.0], ["Si", 0.6623, 0.833, 0.9999], ["Si", 0.4975, 0.0012, 0.0007], ["Si", 0.6666, 0.3361, 0.0001], ["Si", 0.8333, 0.6692, 0.0008], ["Si", 0.8364, 0.1692, 0.999], ["C", 0.1632, 0.6646, 0.0126], ["C", 0.3323, 0.0011, 0.0146], ["C", 0.1644, 0.1633, 0.0152], ["C", 0.3333, 0.5001, 0.0146], ["C", 0.4979, 0.8344, 0.0142], ["C", 0.4977, 0.3329, 0.0128], ["C", 0.6663, 0.6679, 0.0138], ["C", 0.8317, 0.9997, 0.0127], ["C", 0.668, 0.1686, 0.0127], ["C", 0.8325, 0.5017, 0.0141], ["C", 0.0003, 0.8334, 0.0138], ["C", 0.0013, 0.3349, 0.0135], ["Si", 0.1656, 0.6659, 0.0548], ["Si", 0.3328, 0.0002, 0.0555], ["Si", 0.1662, 0.1654, 0.0559], ["Si", 0.3335, 0.5, 0.0557], ["Si", 0.4996, 0.8335, 0.0554], ["Si", 0.4994, 0.3331, 0.055], ["Si", 0.6666, 0.6668, 0.0553], ["Si", 0.8328, 0.9999, 0.0549], ["Si", 0.6671, 0.1671, 0.0549], ["Si", 0.8334, 0.5004, 0.0554], ["Si", 0.0003, 0.8334, 0.0553], ["Si", 0.0002, 0.3339, 0.0551], ["C", 0.1667, 0.5, 0.0691], ["C", 0.3333, 0.8333, 0.0691], ["C", 0.1667, 1.0, 0.0691], ["C", 0.3333, 0.3333, 0.0691], ["C", 0.5, 0.6667, 0.0691], ["C", 0.5, 0.1667, 0.0691], ["C", 0.6667, 0.5, 0.0691], ["C", 0.8333, 0.8333, 0.0691], ["C", 0.6667, 1.0, 0.0691], ["C", 0.8333, 0.3333, 0.0691], ["C", 0.0, 0.6667, 0.0691], ["C", 0.0, 0.1667, 0.0691], ["Si", 0.1667, 0.5, 0.1107], ["Si", 0.3333, 0.8333, 0.1107], ["Si", 0.1667, 1.0, 0.1107], ["Si", 0.3333, 0.3333, 0.1107], ["Si", 0.5, 0.6667, 0.1107], ["Si", 0.5, 0.1667, 0.1107], ["Si", 0.6667, 0.5, 0.1107], ["Si", 0.8333, 0.8333, 0.1107], ["Si", 0.6667, 1.0, 0.1107], ["Si", 0.8333, 0.3333, 0.1107], ["Si", 0.0, 0.6667, 0.1107], ["Si", 0.0, 0.1667, 0.1107], ["C", 0.1667, 0.6667, 0.1246], ["C", 0.3333, 0.0, 0.1246], ["C", 0.1667, 0.1667, 0.1246], ["C", 0.3333, 0.5, 0.1246], ["C", 0.5, 0.8333, 0.1246], ["C", 0.5, 0.3333, 0.1246], ["C", 0.6667, 0.6667, 0.1246], ["C", 0.8333, 0.0, 0.1246], ["C", 0.6667, 0.1667, 0.1246], ["C", 0.8333, 0.5, 0.1246], ["C", 0.0, 0.8333, 0.1246], ["C", 0.0, 0.3333, 0.1246], ["Si", 0.1667, 0.6667, 0.1661], ["Si", 0.3333, 0.0, 0.1661], ["Si", 0.1667, 0.1667, 0.1661], ["Si", 0.3333, 0.5, 0.1661], ["Si", 0.5, 0.8333, 0.1661], ["Si", 0.5, 0.3333, 0.1661], ["Si", 0.6667, 0.6667, 0.1661], ["Si", 0.8333, 0.0, 0.1661], ["Si", 0.6667, 0.1667, 0.1661], ["Si", 0.8333, 0.5, 0.1661], ["Si", 0.0, 0.8333, 0.1661], ["Si", 0.0, 0.3333, 0.1661], ["C", 1.0, 0.5, 0.1798], ["C", 0.1667, 0.8333, 0.1798], ["C", 0.0, 0.0, 0.1798], ["C", 0.1667, 0.3333, 0.1798], ["C", 0.3333, 0.6667, 0.1798], ["C", 0.3333, 0.1667, 0.1798], ["C", 0.5, 0.5, 0.1798], ["C", 0.6667, 0.8333, 0.1798], ["C", 0.5, 1.0, 0.1798], ["C", 0.6667, 0.3333, 0.1798], ["C", 0.8333, 0.6667, 0.1798], ["C", 0.8333, 0.1667, 0.1798], ["Si", 1.0, 0.5, 0.2214], ["Si", 0.1667, 0.8333, 0.2214], ["Si", 0.0, 0.0, 0.2214], ["Si", 0.1667, 0.3333, 0.2214], ["Si", 0.3333, 0.6667, 0.2214], ["Si", 0.3333, 0.1667, 0.2214], ["Si", 0.5, 0.5, 0.2214], ["Si", 0.6667, 0.8333, 0.2214], ["Si", 0.5, 1.0, 0.2214], ["Si", 0.6667, 0.3333, 0.2214], ["Si", 0.8333, 0.6667, 0.2214], ["Si", 0.8333, 0.1667, 0.2214], ["C", 0.1667, 0.6667, 0.2353], ["C", 0.3333, 0.0, 0.2353], ["C", 0.1667, 0.1667, 0.2353], ["C", 0.3333, 0.5, 0.2353], ["C", 0.5, 0.8333, 0.2353], ["C", 0.5, 0.3333, 0.2353], ["C", 0.6667, 0.6667, 0.2353], ["C", 0.8333, 0.0, 0.2353], ["C", 0.6667, 0.1667, 0.2353], ["C", 0.8333, 0.5, 0.2353], ["C", 0.0, 0.8333, 0.2353], ["C", 0.0, 0.3333, 0.2353], ["H", 0.1667, 0.6667, 0.2588], ["H", 0.3333, 0.0, 0.2588], ["H", 0.1667, 0.1667, 0.2588], ["H", 0.3333, 0.5, 0.2588], ["H", 0.5, 0.8333, 0.2588], ["H", 0.5, 0.3333, 0.2588], ["H", 0.6667, 0.6667, 0.2588], ["H", 0.8333, 0.0, 0.2588], ["H", 0.6667, 0.1667, 0.2588], ["H", 0.8333, 0.5, 0.2588], ["H", 0.0, 0.8333, 0.2588], ["H", 0.0, 0.3333, 0.2588], ["O", 0.1716, 0.999, 0.9209], ["Ta", 0.3926, 0.0777, 0.8367], ["O", 0.7185, 0.6915, 0.8477], ["O", 0.6087, 0.9039, 0.8807], ["O", 0.6413, 0.8191, 0.964], ["O", 0.3935, 0.9193, 0.8517], ["O", 0.8674, 0.4893, 0.8508], ["O", 0.8374, 0.3173, 0.6849], ["O", 0.0067, 0.9995, 0.9641], ["O", 0.8042, 0.8868, 0.7429], ["O", 0.1444, 0.4912, 0.6842], ["Ta", 0.8946, 0.797, 0.8315], ["O", 0.9217, 0.683, 0.8047], ["Ti", 0.0586, 0.3561, 0.7614], ["O", 0.8908, 0.0003, 0.8522], ["O", 0.9063, 0.4483, 0.9089], ["Ta", 0.8096, 0.5113, 0.9381], ["O", 0.0914, 0.3173, 0.9192], ["O", 0.2397, 0.0035, 0.808], ["O", 0.1545, 0.8011, 0.639], ["O", 0.3121, 0.1527, 0.9638], ["O", 0.6943, 0.2922, 0.7348], ["Ti", 0.2182, 0.9693, 0.7678], ["O", 0.7592, 0.4029, 0.791], ["O", 0.0137, 0.1742, 0.6847], ["O", 0.6666, 0.5165, 0.6869], ["O", 0.6299, 0.9918, 0.6872], ["Ta", 0.9707, 0.0248, 0.7211], ["O", 0.5307, 0.2005, 0.6851], ["O", 0.342, 0.6609, 0.9649], ["Ta", 0.5112, 0.3527, 0.6672], ["O", 0.4833, 0.0037, 0.9651], ["O", 0.0483, 0.4822, 0.7905], ["O", 0.9993, 0.0584, 0.9107], ["O", 0.6806, 0.3609, 0.964], ["O", 0.0335, 0.0113, 0.6372], ["O", 0.8461, 0.8615, 0.6902], ["O", 0.5861, 0.2482, 0.8588], ["O", 0.7877, 0.8258, 0.9132], ["O", 0.3366, 0.1867, 0.6382], ["Ta", 0.1722, 0.1929, 0.9349], ["O", 0.822, 0.6836, 0.6382], ["O", 0.1374, 0.7709, 0.7645], ["O", 0.1282, 0.0241, 0.6962], ["O", 0.183, 0.3137, 0.9671], ["Ta", 0.8636, 0.0847, 0.8139], ["O", 0.3216, 0.7903, 0.6871], ["O", 0.3379, 0.6843, 0.6388], ["O", 0.9568, 0.6986, 0.915], ["O", 0.9919, 0.6255, 0.6897], ["Ta", 0.1624, 0.1495, 0.6655], ["Ti", 0.6809, 0.8293, 0.7726], ["O", 0.0933, 0.0172, 0.7515], ["Ti", 0.8632, 0.4812, 0.713], ["Ta", 0.9981, 0.6169, 0.8788], ["O", 0.6592, 0.4578, 0.9105], ["Ta", 0.4372, 0.522, 0.7694], ["O", 0.8116, 0.1539, 0.9046], ["O", 0.022, 0.7927, 0.8608], ["O", 0.5154, 0.4071, 0.7559], ["O", 0.4887, 0.4452, 0.8614], ["Ti", 0.4898, 0.6641, 0.9453], ["O", 0.9886, 0.4628, 0.7386], ["O", 0.4298, 0.6776, 0.8453], ["Ta", 0.3419, 0.9891, 0.9371], ["O", 0.1462, 0.31, 0.6383], ["O", 0.9706, 0.1854, 0.7387], ["O", 0.6437, 0.3124, 0.6378], ["O", 0.8427, 0.5869, 0.7427], ["O", 0.8545, 0.1824, 0.9634], ["O", 0.8027, 0.202, 0.8345], ["O", 0.5212, 0.0002, 0.6385], ["O", 0.8398, 0.6744, 0.9638], ["O", 0.4724, 0.1559, 0.915], ["Ta", 0.8051, 0.987, 0.8907], ["O", 0.3199, 0.1498, 0.8644], ["O", 0.521, 0.4963, 0.6379], ["O", 0.966, 0.4816, 0.9623], ["O", 0.6189, 0.6545, 0.795], ["O", 0.8775, 0.9128, 0.8008], ["Ti", 0.1534, 0.67, 0.6669], ["O", 0.4337, 0.6552, 0.9069], ["Ta", 0.5802, 0.2756, 0.765], ["Ti", 0.4806, 0.813, 0.6687], ["O", 0.3352, 0.3086, 0.9128], ["O", 0.6959, 0.9949, 0.7901], ["O", 0.3444, 0.8562, 0.9113], ["O", 0.3379, 0.312, 0.6847], ["O", 0.8256, 0.1825, 0.6381], ["Ti", 0.5133, 0.577, 0.8343], ["O", 0.2477, 0.4339, 0.7532], ["O", 0.5033, 0.7139, 0.7549], ["O", 0.1779, 0.6405, 0.8742], ["O", 0.0219, 0.4953, 0.6379], ["O", 0.5359, 0.6934, 0.6854], ["Ti", 0.9298, 0.3005, 0.9307], ["O", 0.4035, 0.0964, 0.7562], ["O", 0.1797, 0.8471, 0.9641], ["O", 0.5437, 0.1863, 0.8067], ["O", 0.6572, 0.8174, 0.6387], ["Ta", 0.711, 0.7101, 0.669], ["Ti", 0.9681, 0.8766, 0.9302], ["Ta", 0.4007, 0.7694, 0.8791], ["O", 0.0184, 0.2244, 0.7949], ["Ta", 0.9697, 0.5893, 0.7733], ["O", 0.3714, 0.4529, 0.8071], ["Ti", 0.7333, 0.3227, 0.83], ["Ta", 0.4857, 0.3068, 0.8893], ["O", 0.4998, 0.5171, 0.9639], ["Ti", 0.0155, 0.3454, 0.6656], ["Ta", 0.6646, 0.1547, 0.6671]]}, "definitions": "The barrier for holes is the channel's valence edge less the insulator's, and that for electrons is the insulator's conduction edge less the channel's. By our own rule, the glass's valence edge passes over one filled level for every 20 anions, which in oxides usually puts it 0.2 to 0.7 eV under the highest, and with nitrogen can put it further. Its conduction edge passes over up to as many empty levels that are spread over fewer than ten atoms.", "notes_on_the_results": {"known_limit": "Against 12 measured cases on GaN and SiC, ten of this method's conduction edges were within about 0.8 eV, as often high as low. MgO's was about 3 eV too low, and that of an oxide of Al and Ti 1.5 eV too high. So a change in the barrier for electrons between insulators was no better than predicting none. "}, "run_times": ["r²SCAN and HSE06 on the channel's crystal (8 atoms): 8 s on 16 vCPUs (Intel Xeon).", "melt, quench and vibrations of the glass with PET-MAD, 6 runs (99 atoms): 1,526 to 2,087 s each on 4 vCPUs (AMD EPYC).", "r²SCAN relaxation of the glass in the DFT code, 6 runs (99 atoms): 142 to 1,364 s each on 16 vCPUs (AMD EPYC, Intel Xeon).", "levels of the glass in the DFT code, once with HSE06 and twice with dielectric-dependent PBE0, 6 runs (99 atoms): 264 to 452 s each on 16 vCPUs (AMD EPYC, Intel Xeon).", "melt and quench of the insulator on the channel with PET-MAD, 10 runs (279 atoms): 849 to 2,182 s each on 16 vCPUs (AMD EPYC, Intel Xeon).", "r²SCAN relaxation of the stack in the DFT code, 10 runs (375 atoms): 175 to 497 s each on 16 vCPUs (AMD EPYC, Intel Xeon)."]}